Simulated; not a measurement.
{"formula": "Y8BiSb5", "space_group": "I-4", "property": "orbital make-up of the electronic states", "method": {"name": "r²SCAN+rVV10, with Löwdin's projections of the states", "program": "our DFT code", "known_error": "In our tests on 61 crystals, our DFT code and VASP agreed within 0.05 eV on a centre and 1 point on a share nine times in ten, but another choice of orbitals often changes a share by 10 to 60% of itself, and typically moves a centre by 0.1 eV, or by 0.3 for an early metal's d and 0.7 for a metal's p."}, "notes": ["Our DFT code projects the states on free atoms' orbitals, made orthogonal by Löwdin's method, and our own script averages over energy, so counts and shares are approximate.", "A shell's centre is the mean energy of the middle 80% of its filled states, over all its element's atoms, and its marks are the means around their 10% and 90% points. Its count includes its share of the bonds, so a formally empty shell has one too.", "Energies are from the Fermi level, and states are counted down to −17 eV. A shell may have gaps between its marks, so its centre is a mean and needn't be a level. Weight in a distant band can pull a mark far out, and the centre too.", "Densities of states are of both spins, and are converged to about 5%, except beside narrow peaks and in dips. Those at the Fermi level are averaged over about 0.1 eV, so beside a steep edge they take in its tail.", "The rest of the states lies in shells that aren't named, such as most elements' outer s, or in no orbital, as between the atoms. Most metals' empty p shells aren't projected on, so their neighbours' counts and shares take in part of that weight.", "The d shell of Y is wide enough to take in part of the neighbours' states, so its weight in the filled states and at the Fermi level can be too high.", "These states are calculated without spin–orbit coupling, which would split Bi 6p and Sb 5p."], "caution": "The crystal's structure or ground state is in some doubt; see the notes after the results.", "values": {"filled_shells": {"Y 4d": {"electrons_per_atom": 2.1, "centre_eV": -2.43, "lower_mark_eV": null, "upper_mark_eV": -0.3}, "Bi 6s": {"electrons_per_atom": 1.6, "centre_eV": -11.58, "lower_mark_eV": -11.7, "upper_mark_eV": -10.5}, "Bi 6p": {"electrons_per_atom": 3.8, "centre_eV": -3.02, "lower_mark_eV": -4.5, "upper_mark_eV": -1.9}, "Sb 5s": {"electrons_per_atom": 1.5, "centre_eV": -9.94, "lower_mark_eV": -10.4, "upper_mark_eV": -9.0}, "Sb 5p": {"electrons_per_atom": 3.8, "centre_eV": -3.16, "lower_mark_eV": -4.6, "upper_mark_eV": -2.0}}, "states_at_the_fermi_level_per_eV_per_atom": 0.58, "mean_states_per_eV_per_atom_in_ranges_from_the_fermi_level": {"−1.5 to 0 eV": 0.3, "−0.3 to 0 eV": 0.45, "0 to 0.3 eV": 0.69, "0 to 1.5 eV": 0.72}, "shares_at_the_fermi_level_percent": {"Y 4d": 86, "Sb 5p": 4, "Bi 6p": 1, "the rest": 8}, "states_at_the_fermi_level_per_eV_per_atom_of_its_element": {"Y 4d": 0.87, "Bi 6s": 0.007, "Bi 6p": 0.074, "Sb 5s": 0.006, "Sb 5p": 0.068}}, "structure": {"cell": {"a": 9.224, "c": 9.208}, "sites": [["Y", "8g", 0.0726, 0.3259, 0.947], ["Y", "8g", 0.0731, 0.1786, 0.305], ["Bi", "2a", 0, 0, 0], ["Sb", "2c", 0, 0.5, 0.25], ["Sb", "8g", 0.1259, 0.2494, 0.6261]], "relaxed_in": "r²SCAN+rVV10", "starting_structure": "a calculated one from the Alexandria database"}, "ground_state": {"method": "r²SCAN+rVV10", "program": "our DFT code", "energy_above_hull_meV_per_atom": 38, "magnetic_order": "ferromagnetic"}, "notes_on_the_results": {"notes": ["Part of Y 4d lies far down, among the s bands, which pull its lower mark down to −7.1 eV, so that isn't given as a value.", "Within 1.5 eV of the Fermi level the density of states, per eV and atom and averaged over about 0.1 eV, is highest (1.02) at +0.50 eV. It stays above half of that from −0.03 to +0.88 eV. Within 1.5 eV of the Fermi level it is lowest (0.016) at −1.05 eV.", "The remaining notes are on the crystal's structure and ground state.", "DFT often gives a metal weak moments that the real one lacks, so this one's may not be real."]}, "run_times": {"this_property": ["Our DFT code, r²SCAN+rVV10 single point with density of states (14 atoms, 6×6×6 k-mesh, 10×10×10 k-mesh for the density of states, spin-polarised): 3.9 min on 16 vCPUs (AMD EPYC)."]}}